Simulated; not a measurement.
{"formula": "Ca2Mg", "space_group": "I4/mmm", "property": "electric field gradients and quadrupole couplings", "method": {"name": "r²SCAN", "program": "dft", "known_error": "In our tests on 74 crystals, 83 quadrupole couplings of various elements lay typically 10% from the measured ones, and within 25% four times in five, though small ones can be far off."}, "notes": ["The gradients are for atoms at rest. Vzz is the tensor's principal value of largest size. A coupling is the size of eQVzz/h, for the isotope's tabulated quadrupole moment Q (Stone, IAEA, INDC(NDS)-0833, 2021)."], "caution": "Some of these results are doubtful; see the notes after them.", "structure": {"cell": {"a": 3.959, "c": 13.548}, "sites": [["Ca", "4e", 0, 0, 0.3529], ["Mg", "2a", 0, 0, 0]], "relaxed_in": "r²SCAN", "starting_structure": "a calculated one from the Alexandria database"}, "values": {"sites": {"Ca": {"Vzz_1e21_V_per_m2": -0.11, "asymmetry": 0.0, "isotope": "43Ca", "quadrupole_coupling_size_MHz": 0.111, "highest_NQR_line_MHz": 0.024}, "Mg": {"Vzz_1e21_V_per_m2": 0.09, "asymmetry": 0.0, "Vzz_axis": "along c", "isotope": "25Mg", "quadrupole_coupling_size_MHz": 0.439, "highest_NQR_line_MHz": 0.132}}}, "ground_state": {"method": "r²SCAN", "program": "dft", "energy_above_hull_meV_per_atom": 17, "magnetic_order": "none"}, "notes_on_the_results": {"notes": ["At Ca, a coarser mesh of k-points may change the gradient by up to a quarter, or by 0.04 × 10²¹ V/m² where it is small."]}, "run_times": {"this_property": ["r²SCAN single point with electric field gradients (3 atoms, 9,600 k-points): 8 s on 16 vCPUs (AMD EPYC).", "r²SCAN single point with electric field gradients (3 atoms, 3,888 k-points): 15 s on 4 vCPUs (AMD EPYC).", "Together these used 3.1 vCPU-minutes."]}}